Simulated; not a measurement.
{"formula": "Fe2RhAu", "space_group": "P4/mmm", "property": "relaxed structure and formation energy", "method": {"name": "r²SCAN", "program": "our DFT code", "known_error": "On magnetic metals in our tests, it missed measured formation enthalpies by 0.08 eV per atom and volumes by 2% on average. Its competing phases and elements may have used any of our builds. Put on one zero, their energies agreed within 0.13 meV per atom in nine of ten, but about one magnetic run in fifty ended in another state."}, "notes": ["A learned potential took the relaxation's first steps, and DFT finished it. No distortion of lower symmetry was looked for, except any that an order of spins or orbitals brings, so the crystal may be unstable against one.", "The values with spin–orbit coupling rest on a further run, with no atom moved and the spins started along c. All the others leave it out. In our tests on six compounds, our DFT code and VASP differed by 0.01 eV per atom on average in the coupling's effect on the formation energy.", "The hull is built from a list of measured and predicted phases of these elements, in the same method. Most of those were relaxed by a learned potential and then loosely by DFT, which in a few left the potential's cell as it was.", "In our tests the cohesive energies of 22 transition metals missed by 0.4 eV per atom on average, and a compound carries its elements' errors in proportion.", "The states at the Fermi level are averaged over about 0.1 eV.", "The formation energy is relative to ferromagnetic bcc Fe, fcc Rh and fcc Au.", "Our list of phases has no other structure of this formula, so none was compared.", "r²SCAN puts the magnetic metals Cr, Fe and Co too low in energy beside many of their compounds, so one that has been made can seem unstable, most of all where that element is among its competing phases. In our tests, the formation energies of CoSb, Co₂P, Zr₂Co, HfCo₂, FeGe, FeSi and Cr₃Si lay about 0.1 to 0.2 eV per atom above measured ones, but those of Pt's alloys with Cr or Fe (CrPt₃, FePt, FePt₃ and Fe₃Pt) lay about as far below.", "The magnetic orders were compared without spin–orbit coupling, which is strong on Rh, and can change which is lowest.", "r²SCAN can give a metal moments that are too large, or that the real one lacks, and can choose the wrong order."], "structure": {"cell": {"a": 3.881, "c": 3.727}, "sites": [["Fe", "2e", 0, 0.5, 0.5], ["Rh", "1a", 0, 0, 0], ["Au", "1c", 0.5, 0.5, 0]], "relaxed_in": "r²SCAN", "before_relaxation": {"source": "a calculated one from the Alexandria database", "space_group": "P4/mmm", "cell": {"a": 3.893, "c": 3.771}, "sites": [["Fe", "2e", 0, 0.5, 0.5], ["Rh", "1a", 0, 0, 0], ["Au", "1c", 0.5, 0.5, 0]]}}, "values": {"formation_energy_eV_per_atom": -0.05, "energy_above_hull_meV_per_atom": 97, "cohesive_energy_eV_per_atom": 4.6, "band_gap_eV": 0.0, "states_at_fermi_level_per_eV_per_atom": 0.62, "unenhanced_sommerfeld_coefficient_mJ_per_K2_per_mol_of_atoms": 1.47, "density_g_per_cm3": 12.17, "volume_Å3_per_atom": 14.04, "magnetic_order": "ferromagnetic", "kind_of_order_is_decided_in_this_method": true, "net_moment_μB_per_formula_unit": 7.21, "formation_energy_with_spin_orbit_eV_per_atom": -0.07, "band_gap_with_spin_orbit_eV": 0.0, "states_at_fermi_level_with_spin_orbit_per_eV_per_atom": 0.61, "dimensions_of_bonding": 3, "is_polar": false, "nearest_neighbours_Å": {"Fe–Au": 2.69, "Fe–Rh": 2.69}, "neighbours": {"Fe": "4 Rh at 2.69 Å, 4 Au at 2.69 Å and 4 Fe at 2.74 Å [cuboctahedron]", "Rh": "8 Fe at 2.69 Å and 4 Au at 2.74 Å [cuboctahedron]", "Au": "8 Fe at 2.69 Å and 4 Rh at 2.74 Å [cuboctahedron]"}, "shortest_distances_of_other_pairs_Å": {"Rh–Rh": 3.73, "Au–Au": 3.73}, "lowest_mixture_of_other_formulas": [{"formula": "Fe5Rh3", "space_group": "Cmmm", "share_of_atoms": 0.5, "formation_energy_eV_per_atom": -0.212, "structure_is_from": "Alexandria"}, {"formula": "Fe3Rh", "space_group": "P4/mmm", "share_of_atoms": 0.25, "formation_energy_eV_per_atom": -0.165, "structure_is_from": "Alexandria"}, {"formula": "Au", "share_of_atoms": 0.25}], "energy_above_that_mixture_meV_per_atom": 97}, "run_times": {"relaxation_and_ground_state": ["The learned potential PET-OMat, first guess at the structure, which DFT may not use (4 atoms): 7 s on 4 vCPUs (Intel Xeon).", "Our DFT code, r²SCAN single point, 17 runs: from 8 s (4 atoms, 588 k-points, light settings) to 49 s (16 atoms, 196 k-points, spin-polarised, light settings) on 4 vCPUs (Intel Xeon), summing to 6.0 min.", "Our DFT code, r²SCAN single point (8 atoms, 784 k-points, spin-polarised): 24 s on 16 vCPUs (Intel Xeon).", "Our DFT code, r²SCAN relaxation (4 atoms, 640 k-points, spin-polarised, 5 steps): 21 s on 4 vCPUs (Intel Xeon).", "Our DFT code, r²SCAN relaxation, 5 runs (spin-polarised): from 5 s (8 atoms, 384 k-points, 5 steps) to 13 s (8 atoms, 320 k-points, 6 steps) on 16 vCPUs, summing to 45 s.", "Our DFT code, r²SCAN single point (16 atoms, 192 k-points, spin-polarised, light settings): 2.5 min on 4 vCPUs (Intel Xeon).", "Our DFT code, r²SCAN single point with band energies (4 atoms, 3,718 k-points, bands at 322 k-points, spin-polarised): 11 s on 16 vCPUs (Intel Xeon).", "Our DFT code, r²SCAN single point with density of states (4 atoms, 2,662 k-points, spin-polarised): 33 s on 4 vCPUs (Intel Xeon).", "Our DFT code, r²SCAN+SOC single point with density of states (4 atoms, 2,662 k-points): 23 s on 16 vCPUs (Intel Xeon).", "Together these used 65 vCPU-minutes."]}}